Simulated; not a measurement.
{"property": "capture of carriers at a defect's level", "host": "Hf₀.₅Zr₀.₅O₂ in hafnia's polar orthorhombic form, with Hf and Zr in alternate (001) planes", "formula": "HfZrO4", "space_group": "Pc", "defect": "C on a site of O next to C on a site of O", "symbol": "C_O–C_O", "level": "(+2/+1)", "lies_on": "site 2 of O's 4 kinds (2 Hf and 1 Zr at a mean 2.11 Å in the crystal) and site 2 of O's 4 kinds (2 Hf and 1 Zr at a mean 2.11 Å in the crystal)", "method": "Every value is calculated by DFT, and not measured, in our plane-wave PAW DFT code. Each is under its method's name: the screened hybrid HSE06; DD-r²SCAN, which is r²SCAN with a share of 1/ε∞ = 0.205 of unscreened exact exchange; the middle-range hybrid HISS; or plain r²SCAN, whose gap is too narrow. The cell has 144 sites, on r²SCAN's lattice, with one mean-value k-point and smooth cutoffs centred on 510 eV (HSE06 and HISS) and 540 eV (DD-r²SCAN and r²SCAN). Each charge's start came from a search of many sites, shapes and spins in r²SCAN and HSE06, on an earlier build. HSE06 relaxed those starts. To find two states that a downhill path joins, one charge's structure is then given the other charge and relaxed. Each method relaxed both states at those spins, and followed each along the line through the minima, with closed shells kept unpolarised. Lower electronic states were searched for at both minima's structures, and not at the other points. The points take a looser SCF tolerance than the default, which moved a test's energy by under 0.2 meV. Where the carrier leaves its orbital on the defect, the difference of the two curves is extended as a straight line. Levels have Kumagai and Oba's correction (Phys. Rev. B 89, 195205), and count from that method's own band edges. The ions beyond the cell are added, as a second vibration that a point charge displaces, to the relaxation energies, Huang–Rhys factors, light, barriers and cross-sections. Cross-sections follow Alkauskas, Yan and Van de Walle (Phys. Rev. B 90, 075202), on each method's anharmonic curves. All take HSE06's electron–phonon coupling with the bands within 26 meV of the edge, uncorrected for the cell's charge, and a point charge's Sommerfeld factor at HSE06's harmonic mean mass. That analysis is by our own code. There is no spin–orbit coupling, dispersion term, vibrational entropy or narrowing of the gap by vibrations.", "lab_check": {"result": "This kind missed most of the marks that were set before it was compared with measurements. Only its levels passed. The figures are HSE06's, mostly for Si, Ge and GaN, and no gate oxide or silicon nitride was checked.", "levels": "Passed in HSE06 and DD-r²SCAN, and missed in the other two. 55 of 57 were found, and missed by 0.13 eV on average (10% of the gap), and by up to 0.67. DD-r²SCAN's missed by 0.13, HISS's by 0.18 and r²SCAN's by 0.28. Differences within a host missed by 0.14 eV, which is 90% of their mean size, though those over 0.2 eV had the right sign in 93% of pairs. The only three in oxides (Ga₂O₃ and ZnO) were all about 0.4 eV too shallow (34 to 71% of their depth). HSE06's gaps of GaN and AlN are 8% too narrow, and the other hybrids' 5 to 16% too wide. Oxides' gaps may be further off.", "relaxation_energies": "Missed. 20 were too large by 0.17 eV on average (53% of the measured mean), as an offset and not a factor, and the other hybrids' were larger still. In GaN about 0.07 eV of that comes from how the measured ones are defined. Changes within a host were good to 28%, and those over 0.1 eV had the right sign in 96% of pairs. Ten phonon energies were 37% too low, largely as they leave out the ions beyond the cell.", "light": "Missed. All 16 energies were too low, by 0.45 eV on average (17%; DD-r²SCAN's missed by 12% and HISS's by 11%) and by up to 1.3 in ZnO, though changes over 0.2 eV within a host all had the right sign. Ten widths in GaN were within 11% on average, but their order was unreliable.", "cross_sections": "Missed badly. 30 of 44 got a value. The 16 that release under three times their relaxation energy were off by a median factor of 10, and by up to 10⁵. The other 14 were off by a median factor of about 6,000, and by up to 10¹⁰ or more, nearly all too low, as were all 7 at attractive centres.", "barriers": "Missed. The cross-sections' own had a value for only 11, which missed by 0.02 eV on average, or as much as their size. Of the 16 classical barriers on the curves, 8 were under 0.1 eV, and the rest were 0.12 to 2.3 eV. So a high barrier or a small cross-section here doesn't show that the real capture is slow."}, "known_error": "A random sample, of 69 levels of 25 defects, was repeated in HSE06 in a cell about twice as large, at one k-point. In gaps over 2 eV the levels moved by 0.3% of the gap on average, the relaxation energies by 1.5% of their mean and the barriers by 5% of theirs. In narrower gaps those were 1.3%, 7% and 27%, the last mostly in a few cases. Cross-sections typically moved under twofold, but at worst by over 10⁵ (in Ge). By the later, fuller set of those repeats, about one in nine distances between the minima, and one in seven Huang–Rhys factors, moved by 10% or more. Searching 26 crossings in all coordinates changed their barriers by about 20% of their mean, and lowered 5 by over 0.1 eV. In a small cell, VASP's HSE06 repeated 172 sums of the two relaxation energies to 0.3% of their mean in the wider gaps, and to 0.5% in the narrower. In one more it ended in another electronic state, and was 55% higher. A barrier that rests on an extended curve is rough. Searching 61 defects again, with three times the random moves, found a lower state at 7 of their 183 stable charges (4%).", "definitions": "Q is the mass-weighted distance along the straight line from the higher charge's minimum (x = 0) to the lower's (x = 1). A charge's relaxation energy is its energy at the other's structure above its own minimum. Its phonon energy is from the cell's curvature along Q about that minimum, and its Huang–Rhys factor counts the phonons in its relaxation. A barrier on the curves is the least classical energy at which the two states meet, with the carrier at its band's edge. Tunnelling or a crossing off the line can make a real activation energy far lower, and a repulsive centre's field adds to it. Marcus's is (released − λ)²/4λ, for the mean relaxation energy λ, where the two are within twofold. A capture is inverted if it releases more than the final charge's relaxation energy. Light's energies are vertical ones, between the level and that band's edge. They're given where they lie in the gap and both charges keep the carrier on the defect, and don't show that it glows. A width is at half height, for a Gaussian. It takes one vibration along the line for all those in the cell, and so is narrower than they would give wherever soft and stiff ones both take part. A cross-section is for direct capture by many phonons alone, into one final structure, and is the coefficient over √(3kT/m), with the density-of-states mass. It leaves out capture through excited or hydrogen-like states, other vibrations, Auger capture and light, so a real one can be far larger. The carrier is taken to be in its band, though many oxides trap holes by themselves. A host's atom between the sites, with an empty site beside it, has sometimes just swung aside by about 1 Å, with its bonds whole. A small v is a vacancy.", "notes_with_values_in_HSE06_unless_they_name_another_method": ["In this host HSE06 traps a hole with no defect, about 0.35 eV from its band's edge. So a defect binds one only by as much as its level is deeper than that.", "Some of these results are doubtful; see the notes after them."], "band_gap_eV": {"HSE06": 5.62, "DD-r²SCAN": 6.33, "HISS": 6.49, "r²SCAN": 4.47}, "level_above_valence_band_eV": {"HSE06": 3.55, "DD-r²SCAN": 3.89, "HISS": 4.17, "r²SCAN": 2.75}, "distance_between_the_minima_u½Å": {"HSE06": 3.03, "DD-r²SCAN": 2.94, "HISS": 3.09, "r²SCAN": 2.85}, "longest_move_of_an_atom_Å": {"HSE06": 0.43, "DD-r²SCAN": 0.41, "HISS": 0.44, "r²SCAN": 0.39}, "part_of_each_relaxation_energy_from_ions_beyond_the_cell_eV": 0.29, "states": [{"charge": 2, "net_spin_μB": 0, "structure_in_HSE06": "One C lies 0.44 Å from a 3-fold site of O, with 1 C at 1.24 Å, 2 Hf at 2.30 to 2.45 Å, 1 Zr at 2.42 Å and 4 O at 2.59 to 2.83 Å. One C lies between the sites, with 1 C at 1.24 Å, 2 Hf at 2.32 to 2.40 Å, 5 O at 2.34 to 2.95 Å and 1 Zr at 2.59 Å. A 3-fold site of O is empty, 2.36 Å from the C and 1.17 Å from the C. Those two atoms are 1.24 Å apart.", "relaxation_energy_eV": {"HSE06": 1.05, "DD-r²SCAN": 1.08, "HISS": 1.14, "r²SCAN": 0.98}, "phonon_energy_meV": {"HSE06": 27, "DD-r²SCAN": 28, "HISS": 28, "r²SCAN": 27}, "Huang_Rhys_factor": {"HSE06": 32.0, "DD-r²SCAN": 31.0, "HISS": 34.0, "r²SCAN": 29.0}}, {"charge": 1, "net_spin_μB": 1, "structure_in_HSE06": "One C lies 0.65 Å from a 3-fold site of O, with 1 C at 1.30 Å, 2 Hf at 2.20 to 2.69 Å, 1 Zr at 2.29 Å and 3 O at 2.65 to 2.82 Å. Those two atoms are 1.30 Å apart.", "relaxation_energy_eV": {"HSE06": 1.09, "DD-r²SCAN": 1.11, "HISS": 1.18, "r²SCAN": 1.0}, "phonon_energy_meV": {"HSE06": 31, "DD-r²SCAN": 32, "HISS": 32, "r²SCAN": 30}, "Huang_Rhys_factor": {"HSE06": 29.0, "DD-r²SCAN": 30.0, "HISS": 31.0, "r²SCAN": 27.0}}], "electron_capture": {"reaction": "C_O–C_O(+2) + e⁻ → C_O–C_O(+1)", "centre": "attractive", "energy_released_eV": {"HSE06": 2.07, "DD-r²SCAN": 2.44, "HISS": 2.33, "r²SCAN": 1.72}, "barrier_rests_on_an_extended_curve_in": "HSE06, DD-r²SCAN, HISS and r²SCAN", "Marcus's_barrier_eV": {"HSE06": 0.23, "DD-r²SCAN": 0.41, "HISS": 0.29, "r²SCAN": 0.14}, "emitted_light_eV": {"HSE06": 0.98, "DD-r²SCAN": 1.32, "HISS": 1.14, "r²SCAN": 0.72}, "its_width_at_0_K_eV": {"HSE06": 0.48, "DD-r²SCAN": 0.49, "HISS": 0.5, "r²SCAN": 0.47}, "absorbed_light_that_frees_the_carrier_eV": {"HSE06": 3.12, "DD-r²SCAN": 3.51, "HISS": 3.47, "r²SCAN": 2.7}, "doubts_on_the_cross_section": "With the coupling at C_O–C_O(+2) instead, HSE06 gives 1.3e-16 cm². An attractive centre often captures much faster through its hydrogen-like states.", "direct_multiphonon_cross_section_at_300_K_cm²": {"HSE06": 1.8e-15, "DD-r²SCAN": 2.6e-17, "HISS": 3.6e-16, "r²SCAN": 2.1e-14}, "its_range_among_the_hybrids_in_decades": 1.8, "in_HSE06": {"coupling_eV_per_u½Å": 0.044, "coupling_taken_at": "C_O–C_O(+1)", "Sommerfeld_factor_at_300_K": 18.0, "coefficient_at_300_K_cm³_per_s": 1.5e-08, "cross_section_cm²": {"150 K": 9e-16, "450 K": 3.9e-15}, "its_activation_energy_near_300_K_eV": 0.04}}, "hole_capture": {"reaction": "C_O–C_O(+1) + h⁺ → C_O–C_O(+2)", "centre": "repulsive", "energy_released_eV": {"HSE06": 3.55, "DD-r²SCAN": 3.89, "HISS": 4.17, "r²SCAN": 2.75}, "barrier_on_the_curves_eV": {"DD-r²SCAN": "over 2.5", "HISS": "over 2.5"}, "Marcus's_barrier_eV": {"HSE06": 1.43, "DD-r²SCAN": 1.79, "HISS": 1.94, "r²SCAN": 0.78}, "emitted_light_eV": {"HSE06": 2.49, "DD-r²SCAN": 2.82, "HISS": 3.03, "r²SCAN": 1.77}, "its_width_at_0_K_eV": {"HSE06": 0.48, "DD-r²SCAN": 0.49, "HISS": 0.5, "r²SCAN": 0.47}, "absorbed_light_that_frees_the_carrier_eV": {"HSE06": 4.64, "DD-r²SCAN": 5.01, "HISS": 5.35, "r²SCAN": 3.74}, "doubts_on_the_cross_section": "In HSE06 the capture releases over three times its relaxation energy, where one vibration gives far too little, and other routes usually take over.", "direct_multiphonon_cross_section_at_300_K_cm²": {"HSE06": "under 1e-24", "DD-r²SCAN": "under 1e-24", "HISS": "under 1e-24", "r²SCAN": "under 1e-24"}, "in_HSE06": {"coupling_eV_per_u½Å": 0.019, "coupling_taken_at": "C_O–C_O(+2)", "Sommerfeld_factor_at_300_K": 0.016}}, "agreement_between_methods": {"the_level_lies": {"in the gap's upper half": "HSE06, DD-r²SCAN, HISS and r²SCAN"}, "the_lower_barrier_on_the_curves_is": {"the electron's": "HSE06, DD-r²SCAN, HISS and r²SCAN"}, "the_electron's_capture_is": {"inverted": "HSE06, DD-r²SCAN, HISS and r²SCAN"}, "the_hole's_capture_is": {"inverted": "HSE06, DD-r²SCAN, HISS and r²SCAN"}, "range_of_λ_among_the_hybrids_as_percent_of_its_mean": 8}, "atoms_in_HSE06": {"orbital_that_takes_the_carrier": "By Löwdin's projections at x = 0.5 and one k-point, which can make like atoms differ, it has 24% on C2 (mostly p), 18% on Hf2 (mostly d), 18% on C1 (mostly p) and 11% on Zr2 (mostly d), and 2% on the half of the atoms that is furthest from the defect.", "bonds_and_near_distances_that_change_most_Å_from_+2_to_+1": ["Zr1–C2 3.092 → 2.561", "Hf3–C1 2.452 → 2.692", "Zr2–C1 2.420 → 2.290", "Hf2–C1 2.297 → 2.197", "Zr1–O6 2.137 → 2.236", "Zr3–O2 2.226 → 2.164"], "columns": "atom | place at x = 0, in Å from the defect's middle | move to x = 1, in Å | moments at x = 0 and 1, in μB | Bader charges likewise", "nearest_atoms": ["C2 | 0.08 -0.16 0.00 | 0.26 0.25 -0.23 | 0.00 0.24 | -0.71 -0.95", "Hf1 | 2.03 -1.39 0.66 | -0.05 0.05 -0.02 | 0.00 0.05 | 2.73 2.72", "Hf2 | -0.72 1.83 0.86 | 0.03 -0.03 -0.05 | 0.00 0.18 | 2.67 2.59", "Zr1 | 1.68 1.52 -2.03 | -0.07 -0.06 0.07 | 0.00 0.02 | 2.72 2.72", "O2 | 0.45 2.70 -0.62 | -0.01 0.13 -0.01 | 0.00 0.01 | -1.40 -1.40", "Zr2 | -0.93 -1.33 -2.08 | 0.04 0.02 0.07 | 0.00 0.12 | 2.69 2.65", "Hf3 | -3.33 -1.27 0.66 | 0.03 0.00 0.01 | 0.00 0.01 | 2.76 2.76", "O3 | 3.53 -0.17 -0.13 | 0.04 -0.01 0.00 | 0.00 0.00 | -1.39 -1.39", "O4 | -2.22 -2.52 -0.68 | -0.03 -0.02 0.02 | 0.00 0.01 | -1.38 -1.39", "O5 | -0.16 0.61 2.56 | -0.01 -0.01 0.03 | 0.00 0.01 | -1.36 -1.37", "O6 | 3.21 2.46 -3.20 | 0.00 0.00 0.01 | 0.00 0.00 | -1.37 -1.38", "Zr3 | -0.99 3.83 -1.89 | 0.00 0.01 -0.02 | 0.00 0.00 | 2.74 2.74"]}, "curves_in_HSE06": {"columns": "x | Q in u½Å | the cell's energy in eV above its own minimum, of C_O–C_O(+2) | of C_O–C_O(+1). Brackets mark a point that the curve leaves out, as one charge's electrons are changing their state there or before it, and a dash one that wasn't obtained.", "points": ["-1.59 | -4.82 | 2.623 | –", "-1.21 | -3.66 | 1.425 | –", "-0.83 | -2.50 | 0.625 | –", "-0.43 | -1.29 | 0.155 | (1.464)", "0.00 | 0.00 | 0.000 | 0.803", "0.25 | 0.76 | 0.049 | 0.475", "0.50 | 1.52 | 0.192 | 0.224", "0.75 | 2.27 | 0.429 | 0.060", "1.00 | 3.03 | 0.767 | 0.000", "1.39 | 4.21 | 1.556 | 0.183", "1.69 | 5.11 | 2.469 | 0.651", "1.96 | 5.93 | 3.674 | 1.458", "2.20 | 6.68 | 5.245 | 2.667"]}, "host_crystal": {"primitive_cell_Å": ["0.0000 5.0511 0.0000", "-0.0077 0.0000 5.0781", "5.2654 0.0000 -0.0080"], "supercell_matrix": [[-2, 1, -1], [1, -2, -1], [-1, -2, 1]], "nearest_image_Å": 12.5, "means_over_directions_in_r²SCAN": {"optical_permittivity": 4.88, "static_permittivity": 23.6, "mean_longitudinal_optical_phonon_meV": 83}, "masses_of_one_band_and_valley_in_HSE06": {"electron": {"density_of_states": 1.8, "harmonic_mean": 1.8}, "hole": {"density_of_states": 2.5, "harmonic_mean": 1.7}}}, "notes_on_the_results": {"notes_with_values_in_HSE06_unless_they_name_another_method": ["In C_O–C_O(+2), C has left its site.", "This C_O–C_O(+1) lies 0.14 eV above the lowest that was found at that charge, which lies on site 3 of O's 4 kinds (2 Hf and 2 Zr at a mean 2.19 Å in the crystal) and site 4 of O's 4 kinds (2 Hf and 2 Zr at a mean 2.19 Å in the crystal). The level between the two charges' lowest states, which needs a change of site, is at 3.40 eV from the valence band's edge.", "C_O–C_O(+1) is never the lowest charge (a negative U), by at least 0.02 eV: +2 and 0 are equal at 3.38 eV from the valence band's edge, though their lowest states and its own aren't all on one kind of site."]}, "run_times": ["HSE06 relaxation and search for lower electronic states in our DFT code, 4 runs (144 atoms): 28 to 74 s each on one H100.", "HSE06 in our DFT code: both charges' relaxations, the points of both curves, and the searches for lower electronic states (144 atoms): 6,512 s on 32 vCPUs (AMD EPYC 9755).", "HSE06 relaxation of the perfect supercell, and band edges in the primitive cell, in our DFT code (144 atoms): 24 s on one H200.", "HSE06 electron–phonon couplings with the band edges in our DFT code (144 atoms): 145 s on one H100.", "DD-r²SCAN in our DFT code: both charges' relaxations, the points of both curves, and the searches for lower electronic states (144 atoms): 302 s on one H100.", "DD-r²SCAN relaxation of the perfect supercell, and band edges in the primitive cell, in our DFT code (144 atoms): 24 s on one H200.", "HISS in our DFT code: both charges' relaxations, the points of both curves, and the searches for lower electronic states (144 atoms): 257 s on one H100.", "HISS relaxation of the perfect supercell, and band edges in the primitive cell, in our DFT code (144 atoms): 34 s on one H200.", "r²SCAN in our DFT code: both charges' relaxations, the points of both curves, and the searches for lower electronic states (144 atoms): 1,080 s on 32 vCPUs (Intel Xeon 6975P-C).", "r²SCAN relaxation of the perfect supercell, and band edges in the primitive cell, in our DFT code (144 atoms): 17 s on 32 vCPUs (AMD EPYC)."]}